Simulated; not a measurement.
{"formula": "LaZn2", "space_group": "Imma", "property": "phonon spectrum", "method": {"name": "harmonic phonons by finite displacements in r²SCAN", "program": "The DFT code for the forces and phonopy 4.13 for the interpolation, with our own scripts for the force constants and sums", "known_error": "In our tests on crystals that r²SCAN makes metals without moments, the entropy at 298 K was typically 2% from the measured one and at worst 13% too low (13 crystals), the highest optical frequency at Γ, without any longitudinal shift, typically 4% and at worst 14% (14), and the zone's boundary wasn't tested."}, "notes": ["The force constants are from frozen waves at 12 distinct wavevectors, on a superlattice that is at least 14 Å across.", "The electrons are smeared by 0.15 eV, which weakens any anomaly that comes from the Fermi surface.", "The sums over the modes are given whether or not the crystal survives to each temperature, and leave out anharmonicity, thermal expansion and the electrons' part.", "The k-points can move a metal's low modes far: in our tests a denser mesh raised one by half in one metal, and made a large imaginary one real in another.", "An instability that the Fermi surface causes between the calculated wavevectors could be missed, as could a weak one to a uniform strain.", "The Debye temperature is that of a Debye spectrum with the same mean frequency, and can lie far from the usual one, which rests on the sound waves.", "The dispersion's lines are in the reciprocal axes of the conventional cell, and run from Γ up to the wave that doubles the primitive cell. A point with * is interpolated, which is least sure for the lowest branches, and can make a real mode imaginary.", "Wavevectors q are in the reciprocal axes of the conventional cell."], "caution": "The crystal's structure or ground state is in some doubt; see the notes after the results.", "values": {"has_imaginary_modes": false, "highest_frequency_cm-1": 173, "optical_frequencies_at_gamma_cm-1": [64, 72, 93, 94, 108, 113, 116, 125, 136, 136, 139, 158, 165, 168, 169], "frequencies_at_zone_boundary_cm-1": {"q = (0, 1/2, 1/2)": [37, 52, 55, 70, 73, 85, 97, 105, 107, 110, 116, 128, 129, 136, 162, 165, 166, 168], "q = (0, 0, 1)": [40, 59, 67, 74, 82, 82, 90, 95, 105, 105, 114, 117, 122, 137, 152, 164, 166, 170], "q = (1/2, 0, 1/2)": [58, 59, 63, 71, 74, 85, 89, 104, 110, 114, 116, 132, 135, 138, 148, 153, 164, 172], "q = (1/2, 1/2, 0)": [61, 61, 66, 66, 83, 83, 95, 95, 116, 116, 126, 126, 132, 132, 152, 152, 170, 170]}, "dispersion_cm-1": {"(ζ, 0, 0)": {"ζ = 0": [0, 0, 0, 64, 72, 93, 94, 108, 113, 116, 125, 136, 136, 139, 158, 165, 168, 169], "ζ = 1/4*": [29, 36, 62, 67, 77, 85, 96, 106, 111, 122, 126, 132, 133, 138, 142, 163, 171, 172], "ζ = 1/2": [51, 51, 56, 77, 77, 92, 93, 106, 107, 115, 120, 129, 130, 133, 146, 156, 171, 172], "ζ = 3/4*": [51, 56, 59, 69, 77, 80, 91, 106, 108, 108, 116, 119, 124, 146, 152, 160, 165, 167], "ζ = 1": [40, 59, 67, 74, 82, 82, 90, 95, 105, 105, 114, 117, 122, 137, 152, 164, 166, 170]}, "(0, ζ, 0)": {"ζ = 0": [0, 0, 0, 64, 72, 93, 94, 108, 113, 116, 125, 136, 136, 139, 158, 165, 168, 169], "ζ = 1/4*": [15, 19, 41, 70, 73, 92, 97, 106, 112, 113, 124, 133, 135, 139, 157, 165, 169, 169], "ζ = 1/2": [31, 39, 70, 72, 78, 87, 97, 100, 105, 111, 124, 125, 132, 138, 156, 164, 168, 170], "ζ = 3/4*": [49, 49, 64, 77, 83, 85, 92, 96, 103, 107, 113, 124, 126, 137, 153, 164, 166, 170], "ζ = 1": [40, 59, 67, 74, 82, 82, 90, 95, 105, 105, 114, 117, 122, 137, 152, 164, 166, 170]}, "(0, 0, ζ)": {"ζ = 0": [0, 0, 0, 64, 72, 93, 94, 108, 113, 116, 125, 136, 136, 139, 158, 165, 168, 169], "ζ = 1/4*": [23, 25, 33, 60, 75, 88, 97, 106, 107, 118, 127, 131, 137, 139, 158, 165, 168, 168], "ζ = 1/2": [43, 45, 47, 70, 78, 81, 93, 102, 103, 114, 125, 128, 130, 135, 160, 165, 165, 169], "ζ = 3/4*": [48, 57, 58, 77, 80, 80, 90, 98, 104, 104, 121, 124, 125, 128, 159, 164, 164, 169], "ζ = 1": [40, 59, 67, 74, 82, 82, 90, 95, 105, 105, 114, 117, 122, 137, 152, 164, 166, 170]}}, "density_of_states": {"bin_width_cm-1": 10, "percent_of_modes": [0, 0, 1, 1, 5, 6, 5, 9, 6, 6, 9, 10, 9, 10, 3, 6, 11, 3]}, "mean_frequency_cm-1": 110, "mean_frequency_by_element_cm-1": {"La": 85, "Zn": 122}, "debye_temperature_of_the_mean_frequency_K": 210, "widest_gap_cm-1": 0, "zero_point_energy_meV_per_atom": 20.4, "vibrational_free_energy_meV_per_atom": {"50 K": 19, "100 K": 13, "200 K": -15, "298 K": -54, "600 K": -219, "1000 K": -497}, "vibrational_entropy_J_per_K_mol_atoms": {"50 K": 6.7, "100 K": 18.1, "200 K": 33.5, "298 K": 43.1, "600 K": 60.3, "1000 K": 73.0}, "isochoric_heat_capacity_J_per_K_mol_atoms": {"50 K": 12.1, "100 K": 20.1, "200 K": 23.6, "298 K": 24.3, "600 K": 24.8, "1000 K": 24.9}, "isochoric_specific_heat_at_298_K_J_per_g_K": 0.27, "mean_on_site_force_constant_N_per_m": {"La": 70, "Zn": 62}, "rms_displacement_along_one_axis_at_298_K_Å": {"La": 0.111, "Zn": 0.112}, "rms_displacement_along_one_axis_at_0_K_Å": {"La": 0.041, "Zn": 0.049}, "rms_displacement_by_axis_at_298_K_Å": {"La": {"a": 0.105, "b": 0.11, "c": 0.117}, "Zn": {"a": 0.107, "b": 0.12, "c": 0.109}}}, "structure": {"cell": {"a": 4.67, "b": 7.611, "c": 7.466}, "sites": [["La", "4e", 0, 0.25, 0.0425], ["Zn", "8h", 0, 0.0632, 0.6636]], "relaxed_in": "r²SCAN", "starting_structure": "a calculated one from the Materials Project"}, "ground_state": {"method": "r²SCAN", "program": "dft", "energy_above_hull_meV_per_atom": 0, "magnetic_order": "none"}, "notes_on_the_results": {"notes": ["The zone's boundary is listed only where a wave doubles the cell. The softest mode there has 52% of its kinetic energy on La and 48% on Zn.", "The spectrum has no gap wider than 6 cm⁻¹.", "The remaining notes are on the crystal's structure and ground state.", "Learned potentials relaxed some other structures of this formula and put them higher, and DFT didn't calculate them, so one may still be lower."]}, "run_times": {"this_property": ["r²SCAN single point, 58 runs: from 19 s (6 atoms, 768 k-points) to 3.6 min (24 atoms, 192 k-points) on 16 vCPUs, summing to 76 min.", "phonopy, phonon spectrum and thermal properties from given force constants (6 atoms): 2 s on 4 vCPUs (AMD EPYC).", "phonopy, phonon density of states from given force constants (6 atoms): 2 s on 4 vCPUs (AMD EPYC).", "phonopy, phonon dispersion from given force constants (6 atoms): 2 s on 4 vCPUs (AMD EPYC).", "Together these used 20 vCPU-hours."]}}